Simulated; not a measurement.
{"property": "energy of a planar fault", "host": "Re", "host_structure": "hcp", "fault": "I2 stacking fault on (0 0 0 1)", "series": ["The I2 stacking fault on (0 0 0 1) in hcp crystals", "Planar faults in hcp Re"], "definition": "The energy is the excess over the perfect crystal, for each unit of the fault's area.", "method": "r²SCAN, with plane waves and PAW, in a periodic cell of 12 atoms with no vacuum, and one fault in its 27 Å. The stacking defines the structure, so none was searched for. The atoms and the cell relaxed along the normal, keeping the threefold symmetry. The plane waves faded out smoothly about a cutoff of 420 eV, with Gaussian smearing of 0.2 eV, and energies are taken to zero width. It was relaxed on 22×22×3 (generalised) k-points, and its energy is on 40×40×4 (generalised). The DFT code's search for lower electronic states ran on each final structure, and included magnetic ones. PBEsol, RPBE and LDA repeated it as single points on r²SCAN's structures, at 330, 330 and 330 eV. The structures were scaled by 0.997 for PBEsol, 1.009 for RPBE and 0.992 for LDA, which brings the pure host to that functional's own volume. There is no spin–orbit coupling, and no vibration or temperature. Neighbours are listed out to 3.34 Å, or to 1.22 times the nearest one's distance if that is more.", "known_errors": "Against measured intrinsic faults in eight fcc metals, three of them from compilations, the median error was 7% (11 mJ/m²) in r²SCAN, 9% in PBEsol and 21% in RPBE. Other stackings weren't checked, nor any hcp metal but Co. Cells half as long again moved 14 faults' energies by 1.2 mJ/m² (0.5%) on average, and at most by 9 (2.5%). A metal's expansion is an estimate, corrected by the finer mesh's stress and a guessed stiffness, and can differ by 0.05 Å from its relaxed structure's.", "fault_energy_mJ_per_m2": {"r2SCAN": 201, "PBEsol": 221, "RPBE": 200, "LDA": 233}, "agreement": "The methods agree on the sign. They span 33, or 15% of their mean size.", "at_the_fault_r2SCAN": {"energy_for_each_cell_of_the_plane_meV": 82.7, "area_of_that_cell_ang2": 6.59, "on_the_coarser_mesh_mJ_per_m2": 211, "expansion_along_the_normal_ang": 0.01, "before_relaxing_mJ_per_m2": 208, "layers_by_cubic_or_hexagonal_stacking": "hhhhhcchhhhh", "nearest_inequivalent_atoms": [{"element": "Re", "height_ang": -3.36, "stacking": "hexagonal", "neighbours_ang": "3 Re at 2.728, 9 Re at 2.759", "bader_charge_e": 0.03}, {"element": "Re", "height_ang": -1.11, "stacking": "cubic", "neighbours_ang": "3 Re at 2.731, 9 Re at 2.759", "bader_charge_e": -0.03}]}, "perfect_crystal_r2SCAN": {"space_group": "P6_3/mmc (194)", "unstrained_cell_to_which_the_indices_refer": {"a_ang": 2.759, "b_ang": 2.759, "c_ang": 4.461, "alpha": 90.0, "beta": 90.0, "gamma": 120.0}, "bulk_modulus_at_fixed_shape_and_sites_GPa": 387, "atoms": [{"element": "Re", "neighbours_ang": "6 Re at 2.741, 6 Re at 2.759", "bader_charge_e": 0.0}]}, "structure_r2SCAN": {"space_group": "R-3m (166)", "cell_ang": [[2.759, 0.0, 0.0], [1.379, 2.389, 0.0], [-1.379, -0.796, 26.776]], "atoms_ang": ["Re 0.000 0.000 -0.009", "Re 1.379 0.796 2.228", "Re 0.000 0.000 4.451", "Re 1.379 0.796 6.692", "Re 0.000 0.000 8.907", "Re 1.379 0.796 11.159", "Re 2.759 1.593 13.377", "Re 0.000 0.000 15.629", "Re 2.759 1.593 17.843", "Re 0.000 0.000 20.084", "Re 2.759 1.593 22.307", "Re 0.000 0.000 24.544"]}, "run_times": ["r²SCAN relaxation of the perfect crystal, in the DFT code (2 atoms): 23 s on 8 vCPUs (AMD EPYC).", "r²SCAN relaxation of a fault, with single points of it and of the perfect crystal, in the DFT code (12 atoms): 305 s on 16 vCPUs (AMD EPYC).", "PBEsol search for the perfect crystal's volume, in the DFT code (2 atoms): 11 s on 8 vCPUs (AMD EPYC).", "PBEsol single points on r²SCAN's structures, in the DFT code (12 atoms): 145 s on 16 vCPUs (Intel Xeon 6975P-C).", "RPBE search for the perfect crystal's volume, in the DFT code (2 atoms): 14 s on 8 vCPUs (AMD EPYC).", "RPBE single points on r²SCAN's structures, in the DFT code (12 atoms): 233 s on 16 vCPUs (Intel Xeon 6975P-C).", "LDA search for the perfect crystal's volume, in the DFT code (2 atoms): 24 s on 8 vCPUs (Intel Xeon).", "LDA single points on r²SCAN's structures, in the DFT code (12 atoms): 126 s on 16 vCPUs (AMD EPYC 9755)."]}